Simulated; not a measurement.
{"formula": "SrAuAl6", "space_group": "P4/mmm", "property": "electric field gradients and quadrupole couplings", "method": {"name": "r²SCAN", "program": "dft", "known_error": "These runs use's own PAW data, which differ from the ground state's."}, "notes": ["The gradients are for atoms at rest. Vzz is the tensor's principal value of largest size. A coupling is the size of eQVzz/h, for the isotope's tabulated quadrupole moment Q (Stone, IAEA, INDC(NDS)-0833, 2021). A site's number counts its element's sites in the structure's order.", "Spin–orbit coupling is left out, which can move the gradients at and beside Au. In our tests it moved some heavy elements' by next to nothing, and Bi's in Bi₂Se₃ by over half."], "caution": "Some of these results are doubtful; see the notes after them.", "values": {"sites": {"Sr": {"Vzz_1e21_V_per_m2": 3.01, "asymmetry": 0.0, "isotope": "87Sr", "quadrupole_coupling_size_MHz": 22.2, "highest_NQR_line_MHz": 3.7}, "Au": {"Vzz_1e21_V_per_m2": 2.66, "asymmetry": 0.0, "Vzz_axis": "along c", "isotope": "197Au", "quadrupole_coupling_size_MHz": 35.1, "highest_NQR_line_MHz": 17.6}, "Al1": {"Vzz_1e21_V_per_m2": -0.59, "asymmetry": 0.0, "isotope": "27Al", "quadrupole_coupling_size_MHz": 2.08, "highest_NQR_line_MHz": 0.625}, "Al2": {"Vzz_1e21_V_per_m2": 1.07, "asymmetry": 0.67, "isotope": "27Al", "quadrupole_coupling_size_MHz": 3.81, "highest_NQR_line_MHz": 1.06}}}, "structure": {"cell": {"a": 4.348, "c": 8.641}, "sites": [["Sr", "1a", 0, 0, 0], ["Au", "1b", 0, 0, 0.5], ["Al", "2h", 0.5, 0.5, 0.1512], ["Al", "4i", 0, 0.5, 0.3302]], "relaxed_in": "r²SCAN", "starting_structure": "a calculated one from the Open Quantum Materials Database"}, "ground_state": {"method": "r²SCAN", "program": "dft", "energy_above_hull_meV_per_atom": 5, "magnetic_order": "none"}, "notes_on_the_results": {"notes": ["At Au, a coarser mesh of k-points changes the gradient by 13%.", "By Löwdin's projections in the DFT code, Au's d orbitals hold 9.49 electrons, and dxy + dx²−y² − (dxz + dyz)/2 − dz² is −0.02, with z along the axis of Vzz. These counts move charge from anions to cations, so they compare only between sites with like neighbours, and to about 0.03 electron. A positive imbalance makes Vzz more positive, but uneven p orbitals, which aren't counted, often outweigh it.", "The gradient at Au is less sure than the known error says. Those of linear gold(I) were 11 to 38% too small, and those of square-planar gold(III) up to 1.9 mm/s off, most of all where the measured one is near zero.", "At Sr, Al1 and Al2, a coarser mesh of k-points may change the gradient by up to a quarter, or by 0.04 × 10²¹ V/m² where it is small."]}, "run_times": {"this_property": ["r²SCAN single point with electric field gradients (8 atoms, 2,400 k-points): 61 s on 4 vCPUs (Intel Xeon).", "r²SCAN single point with electric field gradients on a coarser k-mesh as a check (8 atoms, 1,152 k-points): 26 s on 4 vCPUs (Intel Xeon).", "r²SCAN single point (8 atoms, 512 k-points): 9 s on 4 vCPUs (AMD EPYC).", "Together these used 6.4 vCPU-minutes."]}}